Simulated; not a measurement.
{"step": "Ru(cymene)(chd)* → Ru(cyclo[CH2CHCHCHCHCH])(cymene)* + H*", "covered_by": "NH*, 10 in the cell, or 5.9 a nm²", "abbreviations": {"cymene": "p-cymene, C10H14", "chd": "1,3-cyclohexadiene, C6H8"}, "face": "Ru(10-15)", "about": "Part of a network of reactions for the thermal atomic layer deposition of Ru on itself. The slab was cut from the crystal at rev-vdW-DF2's lattice (a = 2.711, c = 4.276 Å), and is 7.2 Å thick, with its lowest 50% of atoms held. It has narrow (0001) terraces, between steps of both close-packed sorts. In rev-vdW-DF2's tests of this slab with Cl, CO and an adatom, a finer k-mesh than the energies' moved an energy of adsorption by up to 0.01 eV (0.6%), a wider cell (where the site was the same) by 0.01 eV (0.6%), and more held layers by 0.13 eV (7.0%), where the percentages are of those energies' mean size.", "method": "Plane-wave PAW DFT in our DFT code. rev-vdW-DF2 made the structures and vibrations, from starts that learned potentials proposed, and r²SCAN+rVV10, optB88-vdW and RPBE are single points on those structures. optB88-vdW is close kin to rev-vdW-DF2, so their agreement shows little. RPBE has no dispersion, so it binds large fragments too weakly, to the slab and to each other. A star marks what is adsorbed. Energies are electronic, with no zero-point energy unless they say so. PET-MAD ran with D3 dispersion. The slab is Ru100, with its lowest 50 atoms held, in a cell of 1.69 nm² by 25 Å, with a dipole correction. Its k-mesh is 2×2 shifted for structures and 2×2 shifted for energies, which are extrapolated from a Gaussian smearing of 0.2 eV. Each energy had a search for lower electronic states. rev-vdW-DF2's also tested for a magnet, and the other methods have spin only where it found one. In a bond or a structure the slab's atoms are marked (s) and the layer's (l), and z is from the slab's highest atom under the layer alone. Atoms count as bonded within 1.22 times the sum of their covalent radii plus 0.1 Å, and hollows of different stacking aren't told apart. Wavenumbers are with the slab held still, so by the reduced mass the stretch of a bond to one of its atoms is too low, by up to about half where that atom is much the lighter. The layer is held still too, so the stretch of a heavy atom's bond to one of its light atoms can be several times too low. The layer's copies are spectators, and whatever the equation names is added to them. Every structure has that same count, which stay whole on the slab but are arranged anew, and its energy is taken against the layer alone, as its own search arranged it, which needn't be the lowest way. What is added can squeeze the spectators into the rest of a small cell, which can cost more than on a wide face at this coverage. Only a metal atom that is added, bare or in a complex, may bond to spectators, and not if one of its ligands is their like. Any other bond to one counts as another species, and so as another step. Whether such a layer would form, or last at a process's temperature, isn't tested here. Each reactant and product is at its lowest found, in a cell of its own with the whole layer. But Ru(cymene)(chd)* was sought by landing the free molecule, so a lower form may lie behind a barrier. A path may pass through such a form, and the values still count from the given one.", "the_layer_alone_in_rev-vdW-DF2": {"copies_by_their_bonds": {"N to 3 Ru": 8, "N to 4 Ru": 2}}, "search": "The learned potential PET-MAD began 18 scans and 40 guesses with the bonds half made, tried tops in 80 further arrangements of the spectators, and refined the lowest. DFT tried 3 of its lowest paths, and a lower one may exist. Moves between sites, of the spectators too, are taken to be faster than the step.", "known_errors": ["Against 15 barriers of small molecules on Ru, Rh, Ir and NiAl, derived from measurements (three are those of functionals that match molecular beams, one of them RPBE), the mean absolute error was 0.41 eV (46% of the mean size) in rev-vdW-DF2, 0.50 (55%) in r²SCAN+rVV10, 0.35 (39%) in optB88-vdW and 0.16 (18%) in RPBE. On average rev-vdW-DF2 put the 7 from the gas 0.56 eV (77%) too low, the 5 splittings on the surface 0.29 eV (31%) too low and the 3 recombinations 0.28 eV (22%) too high. In rev-vdW-DF2, 29 differences between them of over 0.2 eV (0.87 on average) were 58% off, and 86% had the right sign. So rev-vdW-DF2 missed our pass mark (0.2 eV and 25%, with differences under 50% off and 85% right in sign). RPBE met it. Trends between faces are barely tested. No measured case had a halogen, a precursor or a large ligand, or was on Mo or a silicide.", "In all 26 whole reactions that were checked against tabulated enthalpies (of metal halides, carbonyls and RuO₄), all four methods put the way from the gaseous precursor to the film too far uphill, by a mean 1.6 to 1.9 eV a molecule (47% to 57% of the mean size). Their spread doesn't show this error, and how it's shared among the steps is unknown.", "That check is of clean faces. Among spectators only two values were checked, water's binding among O on Ru and CO's barrier to burning among O on Rh (with 0.44 of a layer, against the measured 0.5), and the mean absolute error was 0.18 eV (20% of the mean size) in rev-vdW-DF2, 0.33 (37%) in r²SCAN+rVV10, 0.18 (21%) in optB88-vdW and 0.27 (30%) in RPBE. These are too few for a pass.", "A lower arrangement may exist. A fragment that is no step's reactant has seldom had such a start.", "Of 161 random states and tops on covered faces, a search twice as long from another seed found one lower by over 0.1 eV for 29 (18%), by 1.12 eV at most, and only a higher one for 25. It found one for 1 of the 2 that had none.", "In 14 random cases with no spin in the narrower cells, VASP's r²SCAN+rVV10 gave the saddles' heights over their two ends within 0.008 eV of this program's on average (1.0% of their mean size), and 0.04 eV at worst."], "outcome": "The top is a saddle that was converged on DFT's forces, with a negative curvature along its mode. DFT relaxations from its two sides gave the structures before and after it. Those could stop at 0.05 eV/Å, so either may be a shelf and no true minimum.", "top_above_the_reactants_eV": {"covered": {"rev-vdW-DF2": 0.26, "r²SCAN+rVV10": 0.33, "optB88-vdW": 0.27, "RPBE": 0.34, "range": "0.08 eV, 27% of their mean size (0.07 eV without RPBE)"}, "clean": {"rev-vdW-DF2": 0.08, "r²SCAN+rVV10": 0.05, "optB88-vdW": 0.15, "RPBE": 0.2}}, "top_above_the_free_molecule_eV": {"covered": {"rev-vdW-DF2": -2.1, "r²SCAN+rVV10": -2.59, "optB88-vdW": -2.04, "RPBE": 2.16, "range": "4.75 eV, 214% of their mean size (0.55 eV without RPBE)", "signs": "differ, but only by RPBE's"}, "clean": {"rev-vdW-DF2": -5.59, "r²SCAN+rVV10": -6.35, "optB88-vdW": -5.35, "RPBE": -1.85}}, "rise_of_the_top_from_the_clean_face_eV": {"rev-vdW-DF2": 3.48, "r²SCAN+rVV10": 3.76, "optB88-vdW": 3.32, "RPBE": 4.0, "range": "0.68 eV, 19% of their mean size (0.44 eV without RPBE)", "signs": "agree"}, "entrance": "PET-MAD pressed the molecule through the layer onto the slab and lifted it off in several ways, and DFT relaxed only the highest point of the lowest one or two, with the height of its centre held and springs that keep its bonds from stretching far, which can raise it. A point whose layer then moved by over 0.8 Å is passed over, so the easiest way in may be lower. It lay 3.8 Å from the slab, and at -0.34 eV against the free molecule in rev-vdW-DF2. So no clear barrier over the gas was seen, but the potential may hide one further in.", "rates": {"about": "By transition-state theory, at kT/h over the highest in free energy of the top and the two sides, with no tunnelling, diffusion or count of equivalent paths. Where two fragments meet, a constant is per site, and is to be multiplied by both coverages. The adsorbate's atoms vibrate harmonically on a rigid slab, with imaginary modes and those under 50 cm⁻¹ raised to that, which understates the entropy of what is loosely bound. They leave out the layer's own vibrations and the entropy of its arrangements. The products apart have no energy here, so no rise to them is counted.", "°C": [200, 300, 400], "forward": {"rev-vdW-DF2_zero_point_change_to_the_top_eV": -0.1, "rev-vdW-DF2_prefactor_over_the_top_at_300_°C_per_s": "1.0e+13", "log10_rate_constant_per_s": {"rev-vdW-DF2": [11.3, 11.6, 11.9], "r²SCAN+rVV10": [10.5, 11.0, 11.3], "optB88-vdW": [11.1, 11.5, 11.8], "RPBE": [10.4, 10.9, 11.3], "range": [0.9, 0.7, 0.6], "range_without_RPBE": [0.8, 0.6, 0.6]}}, "from_the_gas": {"about": "Of an ideal gas that is trapped at every collision, and then either leaves or takes this step, on 15 sites a nm². It assumes a free way to where the path begins, which may be a ready hole in the layer, so the real chance may be orders of magnitude lower.", "collisions_per_site_and_s_at_10_Pa": [4500.0, 4100.0, 3800.0], "log10_chance_per_collision_if_the_way_in_is_free": {"rev-vdW-DF2": [0.0, 0.0, 0.0], "r²SCAN+rVV10": [0.0, 0.0, 0.0], "optB88-vdW": [0.0, 0.0, 0.0], "RPBE": [-28.4, -24.6, -21.9], "range": [28.4, 24.6, 21.9], "range_without_RPBE": [0.0, 0.0, 0.0]}}}, "in_rev-vdW-DF2": {"apart": {"Ru(cymene)(chd)*": "Ru to 5 Ru; C to 1 Ru (×8); C to 2 Ru"}, "along_the_path": {"before": {"eV_against_the_top_on_the_structures_mesh": -0.09, "parting_C32–H34_Å": 1.18, "bonded": "Ru to 5 Ru; C to 1 Ru (×9); H to 1 Ru"}, "top": {"eV_against_the_top_on_the_structures_mesh": 0.0, "parting_C32–H34_Å": 1.46, "bonded": "Ru to 5 Ru; C to 1 Ru (×9); H to 1 Ru"}, "after": {"eV_against_the_top_on_the_structures_mesh": -0.56, "parting_C32–H34_Å": 2.46, "bonded": "Ru to 5 Ru; C to 1 Ru (×8); H to 2 Ru"}}, "at_the_top": {"bonds_to_the_slab_Å": {"Ru1–Ru(s)": [2.48, 2.53, 2.63, 2.82, 2.83], "C6–Ru(s)": [2.41], "C7–Ru(s)": [2.11], "C9–Ru(s)": [2.39], "C11–Ru(s)": [2.15], "C22–Ru(s)": [2.29], "C26–Ru(s)": [2.38], "C28–Ru(s)": [2.17], "C30–Ru(s)": [2.3], "C32–Ru(s)": [2.32], "H34–Ru(s)": [1.72]}, "own_bonds_Å": {"C2–C6": 1.51, "C6–C7": 1.42, "C7–C9": 1.44, "C9–C11": 1.45, "C11–C12": 1.53, "C12–C14": 1.52, "C12–C18": 1.54, "C11–C22": 1.44, "Ru1–C24": 2.29, "C6–C24": 1.48, "C22–C24": 1.47, "C26–C28": 1.43, "C28–C30": 1.46, "C30–C32": 1.45, "C32–C35": 1.52, "Ru1–C38": 2.15, "C26–C38": 1.45, "C35–C38": 1.53}, "bader_charge_e": -0.71, "bader_charges_e": {"Ru1": 0.26, "C2": 0.01, "C6": -0.06, "C7": -0.11, "C9": -0.11, "C11": -0.09, "C12": 0.08, "C14": 0.01, "C18": 0.02, "C22": -0.13, "C24": -0.12, "C26": -0.11, "C28": -0.12, "C30": -0.11, "C32": -0.07, "C35": 0.06, "C38": -0.13}, "work_function_eV": {"the_layer_alone": 3.76, "with_it": 3.38}, "wavenumbers_cm-1": "771i 57 69 86 91 95 115 118 145 154 161 170 196 198 211 239 248 265 273 279 288 315 324 342 352 383 420 432 466 474 489 522 531 544 578 582 623 627 658 723 724 790 802 805 812 831 835 852 856 864 895 905 927 931 953 959 966 988 1003 1008 1043 1054 1083 1088 1108 1113 1121 1136 1149 1168 1181 1242 1245 1262 1283 1294 1297 1318 1334 1335 1338 1356 1358 1364 1378 1399 1400 1411 1421 1425 1428 1433 1440 1446 1449 1722 2804 2831 2883 2889 2925 2933 2945 2948 2978 2982 2988 2995 2997 2999 3009 3020 3050 3054 3058 3060 3075", "to_the_nearest_spectators_Å": ["H13–H(l) 2.21", "H3–H(l) 2.25", "H4–H(l) 2.26"], "structure_Å": "Ru1 0.00 0.00 0.69; C2 -2.65 2.50 2.30; H3 -3.51 3.16 2.14; H4 -1.78 2.89 1.74; H5 -2.39 2.52 3.37; C6 -2.96 1.09 1.87; C7 -4.31 0.63 1.97; H8 -5.09 1.29 2.36; C9 -4.58 -0.74 1.66; H10 -5.62 -1.06 1.61; C11 -3.59 -1.78 1.88; C12 -4.10 -3.11 2.44; H13 -4.75 -3.55 1.66; C14 -3.00 -4.11 2.76; H15 -3.44 -5.08 3.07; H16 -2.34 -3.76 3.57; H17 -2.36 -4.31 1.88; C18 -4.94 -2.87 3.71; H19 -5.32 -3.83 4.11; H20 -4.32 -2.40 4.50; H21 -5.80 -2.21 3.53; C22 -2.23 -1.32 1.98; H23 -1.48 -2.02 2.36; C24 -1.86 0.11 2.02; H25 -1.33 0.35 2.95; C26 2.23 -0.32 2.25; H27 2.53 -1.36 2.43; C28 3.24 0.64 1.97; H29 4.30 0.39 2.10; C30 2.88 2.05 1.86; H31 3.70 2.77 1.82; C32 1.60 2.52 2.36; H33 1.65 3.53 2.79; H34 0.64 3.01 1.38; C35 0.84 1.52 3.22; H36 1.32 1.53 4.22; H37 -0.19 1.86 3.37; C38 0.90 0.11 2.64; H39 0.39 -0.63 3.28; Ru(s) 0.84 0.50 -1.75; Ru(s) -0.44 -1.76 -0.99; Ru(s) -1.78 0.64 -0.99; Ru(s) 2.74 -0.01 -0.05; Ru(s) 1.48 2.32 0.05; Ru(s) -4.26 0.80 -0.14; Ru(s) -2.95 -1.64 -0.17; H(l) -6.96 -3.64 1.68; H(l) -4.76 5.00 1.77; H(l) -2.27 4.96 0.98"}}, "notes": ["In RPBE the reactant lies above the free molecule at this structure, so barriers and rates from that state mean little there."], "doubts": ["Some of these results are doubtful; see the notes after them."], "notes_on_the_results": {"doubts": ["Ru(cymene)(chd)* has a ring that lies on the surface, and holds its Ru by only one carbon, so it's well on the way to splitting.", "In rev-vdW-DF2 2 of 7 starts of Ru(cymene)(chd)* didn't stay as they were. The lowest of those became Ru(chd)* + cymene*, 0.55 eV above the given state, which may be short-lived.", "Ru(cymene)(chd)* on the clean face has a ring that lies on the slab, and holds its Ru by only one carbon, so it's well on the way to splitting."]}, "run_times": ["a search for a fragment's layers with the learned potential PET-MAD (170 atoms): 4,888 s on 16 vCPUs (AMD EPYC).", "anneals by molecular dynamics, and relaxations with a learned potential, and not DFT (120 atoms): 128 s on one shared H100.", "relaxations with a learned potential, and not DFT (120 atoms): 1 s on one shared H100.", "rev-vdW-DF2 relaxation of a slab in our DFT code, 5 runs (120 atoms): 234 to 548 s each on 16 vCPUs (AMD EPYC, Intel Xeon).", "rev-vdW-DF2 single point on a slab in our DFT code, with a search for lower electronic states, 4 runs (120 to 159 atoms): 63 to 832 s each on 16 vCPUs (AMD EPYC).", "a search for a fragment's poses with the learned potential PET-MAD (139 atoms): 2,611 s on 16 vCPUs (AMD EPYC).", "a search for a step's saddles with the learned potential PET-MAD, 2 runs (139 to 159 atoms): 1,372 to 3,356 s each on 16 vCPUs (AMD EPYC, Intel Xeon).", "a search for a fragment's poses among spectators with the learned potential PET-MAD (159 atoms): 2,622 s on 16 vCPUs (AMD EPYC).", "rev-vdW-DF2 search for a saddle and its ends in our DFT code, with the learned potential PET-MAD choosing the steps (159 atoms): 1,718 s on 16 vCPUs (AMD EPYC).", "r²SCAN+rVV10 single point on a slab in our DFT code, with a search for lower electronic states, 2 runs (120 to 159 atoms): 257 to 674 s each on 16 vCPUs (AMD EPYC, Intel Xeon).", "optB88-vdW single point on a slab in our DFT code, with a search for lower electronic states, 2 runs (120 to 159 atoms): 94 to 122 s each on 16 vCPUs (AMD EPYC).", "RPBE single point on a slab in our DFT code, with a search for lower electronic states, 2 runs (120 to 159 atoms): 59 to 85 s each on 16 vCPUs (AMD EPYC).", "rev-vdW-DF2 force constants of an adsorbate by finite differences in our DFT code, 7 runs (159 atoms): 1,281 to 5,300 s each on 16 vCPUs (AMD EPYC, Intel Xeon)."]}